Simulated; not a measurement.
{"formula": "CuZn2InS4", "space_group": "I-42m", "property": "surface energy and band edges", "of": {"face": "(0 0 1)", "termination": "half a plane of Zn, with 2 S at 1.33 Å beneath it as cut"}, "method": {"name": "r²SCAN on a slab, with HSE06 for the band edges that are marked so", "program": "dft", "known_error": "In our tests on ten faces, ionisation energies were on average 0.4 eV off in HSE06 and 0.8 in r²SCAN, and up to 1.1 and 1.7 too low (MgO), and seven faces' affinities 0.3 and 0.4 eV off on average, and up to 0.9 and 1.2; the surface energy is untested."}, "notes": ["The cut leaves half of one plane on each side, and a face that ends in a whole plane can have very different values.", "The cut breaks 13.4 Zn–S (2.34 Å) bonds per nm², for the two new faces together.", "The slab is bare and stoichiometric. A learned potential (PET-OMat) chose its cut and starting positions, from which r²SCAN relaxed it, with its middle held. A reconstruction may have been missed.", "The remaining notes are on the crystal's structure and ground state.", "r²SCAN puts Cu's and Ag's filled d levels too high, so such a compound's gap is typically 0.6 to 1.1 eV too narrow, and can close."], "caution": "Some of these results are doubtful; see the notes after them.", "values": {"surface_energy_J_per_m2": 0.74, "ionisation_energy_eV": 5.01, "electron_affinity_eV": 3.82, "ionisation_energy_hse06_eV": 5.61, "electron_affinity_hse06_eV": 3.56, "gap_at_face_eV": 1.19, "tensile_surface_stress_averaged_over_directions_N_per_m": -0.3, "outer_atoms_move_out_from_slab_middle_A": {"Zn": -1.07}}, "structure": {"cell": {"a": 5.454, "c": 10.958}, "sites": [["Cu", "2a", 0, 0, 0], ["Zn", "4d", 0, 0.5, 0.25], ["In", "2b", 0, 0, 0.5], ["S", "8i", 0.2362, 0.2362, 0.1286]], "relaxed_in": "r²SCAN", "starting_structure": "a calculated one from the Materials Project", "slab": {"atoms": 32, "thickness_A": 21.9, "surface_cell": {"a": 5.45, "b": 5.45, "gamma": 90.0}}}, "ground_state": {"method": "r²SCAN", "program": "dft", "energy_above_hull_meV_per_atom": 5, "magnetic_order": "none"}, "notes_on_the_results": {"notes": ["Relaxing moves Zn atoms by up to 1.1 Å, so the values are of a face that has rearranged, and may no longer end as it was cut."]}, "run_times": {"this_property": ["The learned potential PET-OMat, first guess at the structure, which DFT may not use (8 atoms): 14 s on 4 vCPUs (AMD EPYC).", "The learned potential PET-OMat, screening and relaxations of candidate slabs, 3 runs (at most 128 atoms): from 56 s (1 face) to 9.2 min (13 faces) on 16 vCPUs, summing to 11 min.", "r²SCAN single point, 4 runs (cell with vacuum): from 17 s (40 atoms, 9 k-points) to 53 s (80 atoms, 8 k-points) on 16 vCPUs (AMD EPYC), summing to 1.9 min.", "r²SCAN single point, 9 runs: from 5 s (8 atoms, 63 k-points) to 49 s (24 atoms, 9 k-points, cell with vacuum) on 4 vCPUs, summing to 3.6 min.", "r²SCAN relaxation in a fixed cell (24 atoms, 9 k-points, cell with vacuum, 4 steps): 29 s on 4 vCPUs (AMD EPYC 9R45).", "r²SCAN relaxation in a fixed cell, 5 runs (cell with vacuum): from 12 s (24 atoms, 9 k-points, 4 steps) to 54 s (80 atoms, 6 k-points, 4 steps) on 16 vCPUs (AMD EPYC), summing to 2.3 min.", "r²SCAN single point with band energies, 3 runs (cell with vacuum): from 28 s (40 atoms, 9 k-points, bands at 13 k-points) to 2.4 min (80 atoms, 8 k-points, bands at 18 k-points) on 16 vCPUs (AMD EPYC), summing to 3.5 min.", "r²SCAN single point with band energies, 2 runs (8 atoms, bands at 1 k-point): 9 s (5×5×5 k-mesh) and 9 s (75 k-points) on 4 vCPUs (AMD EPYC).", "HSE06 single point (8 atoms, 5×5×5 k-mesh): 31 s on 16 vCPUs (Intel Xeon).", "HSE06 single point, 3 runs (cell with vacuum): from 2.7 min (24 atoms, 4 k-points) to 11 min (48 atoms, 3 k-points) on 16 vCPUs (AMD EPYC), summing to 17 min.", "Together these used 10 vCPU-hours.", "These runs were for 3 cuts of its faces together."]}}